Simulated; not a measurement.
{"formula": "Mg3Rh4Sb", "space_group": "R-3m", "property": "orbital make-up of the electronic states", "method": {"name": "r²SCAN, with Löwdin's projections of the states", "program": "our DFT code", "known_error": "In our tests on 61 crystals, our DFT code and VASP agreed within 0.05 eV on a centre and 1 point on a share nine times in ten, but another choice of orbitals often changes a share by 10 to 60% of itself, and typically moves a centre by 0.1 eV, or by 0.3 for an early metal's d and 0.7 for a metal's p."}, "notes": ["Our DFT code projects the states on free atoms' orbitals, made orthogonal by Löwdin's method, and our own script averages over energy, so counts and shares are approximate.", "A shell's centre is the mean energy of the middle 80% of its filled states, over all its element's atoms, and its marks are the means around their 10% and 90% points. Its count includes its share of the bonds, so a formally empty shell has one too.", "Energies are from the Fermi level, and states are counted down to −12 eV, or −17 for Sb 5s and Sb 5p. A shell may have gaps between its marks, so its centre is a mean and needn't be a level. Weight in a distant band can pull a mark far out, and the centre too.", "Densities of states are of both spins, and are converged to about 5%, except beside narrow peaks and in dips. Those at the Fermi level are averaged over about 0.1 eV, so beside a steep edge they take in its tail.", "The rest of the states lies in shells that aren't named, such as most elements' outer s, or in no orbital, as between the atoms. Most metals' empty p shells aren't projected on, so their neighbours' counts and shares take in part of that weight.", "These states are calculated without spin–orbit coupling, which would split Sb 5p."], "caution": "The crystal's structure or ground state is in some doubt; see the notes after the results.", "values": {"filled_shells": {"Rh 4d": {"electrons_per_atom": 8.8, "centre_eV": -2.4, "lower_mark_eV": -4.3, "upper_mark_eV": -1.1}, "Sb 5s": {"electrons_per_atom": 1.5, "centre_eV": -10.95, "lower_mark_eV": -11.7, "upper_mark_eV": -5.9}, "Sb 5p": {"electrons_per_atom": 3.4, "centre_eV": -4.99, "lower_mark_eV": -6.5, "upper_mark_eV": -1.6}}, "states_at_the_fermi_level_per_eV_per_atom": 0.22, "mean_states_per_eV_per_atom_in_ranges_from_the_fermi_level": {"−1.5 to 0 eV": 0.74, "−0.3 to 0 eV": 0.26, "0 to 0.3 eV": 0.17, "0 to 1.5 eV": 0.35}, "shares_at_the_fermi_level_percent": {"Rh 4d": 69, "Sb 5p": 9, "Sb 5s": 1, "the rest": 20}, "states_at_the_fermi_level_per_eV_per_atom_of_its_element": {"Rh 4d": 0.31, "Sb 5s": 0.022, "Sb 5p": 0.17}}, "structure": {"cell": {"a": 4.41, "c": 21.556}, "sites": [["Mg", "3a", 0, 0, 0], ["Mg", "6c", 0, 0, 0.2549], ["Rh", "6c", 0, 0, 0.1278], ["Rh", "6c", 0, 0, 0.378], ["Sb", "3b", 0, 0, 0.5]], "relaxed_in": "r²SCAN", "starting_structure": "a calculated one from the Alexandria database"}, "ground_state": {"method": "r²SCAN", "program": "our DFT code", "energy_above_hull_meV_per_atom": 14, "magnetic_order": "none"}, "notes_on_the_results": {"notes": ["Within 1.5 eV of the Fermi level the density of states, per eV and atom and averaged over about 0.1 eV, is highest (1.91) at the lower end of that range. Within 1.5 eV of the Fermi level it is lowest (0.16) at +0.20 eV.", "The remaining notes are on the crystal's structure and ground state.", "The crystal lies 14 meV per atom above another structure of this formula, one from our own calculations in space group Im-3m."]}, "run_times": {"this_property": ["Our DFT code, r²SCAN single point with density of states (8 atoms, 10×10×10 k-mesh, 18×18×18 k-mesh for the density of states): 30 s on 16 vCPUs (AMD EPYC)."]}}